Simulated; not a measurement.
{"formula": "Ti2PSe", "space_group": "R3m", "property": "relaxed structure and formation energy", "method": {"name": "r²SCAN", "program": "dft", "known_error": "On compounds other than oxides and halides in our tests, it missed measured formation enthalpies by 0.06 eV per atom and volumes by 1.6% on average. Its competing phases and elements may have used any of our builds. Put on one zero, their energies agreed within 0.13 meV per atom in nine of ten, but about one magnetic run in fifty ended in another state."}, "notes": ["A learned potential took the relaxation's first steps, and DFT finished it. No distortion of lower symmetry was looked for, except any that an order of spins or orbitals brings, so the crystal may be unstable against one.", "The hull is built from a list of measured and predicted phases of these elements, in the same method. Most of those were relaxed by a learned potential and then loosely by DFT, which in a few left the potential's cell as it was.", "In our tests the cohesive energies of 22 transition metals missed by 0.4 eV per atom on average, and a compound carries its elements' errors in proportion.", "The states at the Fermi level are averaged over about 0.1 eV.", "A label such as Ti1 counts that element's sites, in the structure's order.", "Our list of phases has no other structure of this formula, so none was compared."], "structure": {"cell": {"a": 3.526, "c": 18.445}, "sites": [["Ti", "3a", 0, 0, 0], ["Ti", "3a", 0, 0, 0.19], ["P", "3a", 0, 0, 0.5952], ["Se", "3a", 0, 0, 0.4259]], "relaxed_in": "r²SCAN", "before_relaxation": {"source": "a calculated one from the Alexandria database", "space_group": "R3m", "cell": {"a": 3.535, "c": 18.468}, "sites": [["Ti", "3a", 0, 0, 0], ["Ti", "3a", 0, 0, 0.1901], ["P", "3a", 0, 0, 0.5954], ["Se", "3a", 0, 0, 0.4265]]}}, "values": {"formation_energy_eV_per_atom": -1.245, "energy_above_hull_meV_per_atom": 79, "cohesive_energy_eV_per_atom": 5.07, "band_gap_eV": 0.0, "states_at_fermi_level_per_eV_per_atom": 0.65, "unenhanced_sommerfeld_coefficient_mJ_per_K2_per_mol_of_atoms": 1.54, "density_g_per_cm3": 5.16, "volume_Å3_per_atom": 16.55, "magnetic_order": "none", "dimensions_of_bonding": 3, "is_polar": true, "nearest_neighbours_Å": {"Ti–P": 2.43, "Ti–Se": 2.66}, "neighbours": {"Ti1": "3 P at 2.43 Å, 3 Se at 2.66 Å and 3 Ti at 3.34 Å [TiP₃Se₃ octahedron, angles 83 to 93°]", "Ti2": "3 P at 2.43 Å, 3 Se at 2.72 Å and 3 Ti at 3.34 Å [TiP₃Se₃ trigonal prism]", "P": "6 Ti at 2.43 Å", "Se": "6 Ti (3 at 2.66 and 3 at 2.72 Å)"}, "lowest_mixture_of_other_formulas": [{"formula": "Ti3Se4", "space_group": "P6_3/m", "share_of_atoms": 0.438, "formation_energy_eV_per_atom": -1.366, "structure_is_from": "the Materials Project"}, {"formula": "Ti3P2", "space_group": "Pnma", "share_of_atoms": 0.312, "formation_energy_eV_per_atom": -1.274, "structure_is_by_analogy": true}, {"formula": "TiP", "space_group": "P6_3/mmc", "share_of_atoms": 0.25, "formation_energy_eV_per_atom": -1.314, "structure_is_from": "the Materials Project"}], "energy_above_that_mixture_meV_per_atom": 79}, "notes_on_the_results": {"notes": ["Through its 3 P and 3 Se, each Ti shares a face with 1 Ti, edges with 9 Ti, and corners with 9 Ti (Ti–P/Se–Ti 135 to 180°).", "The formation energy is relative to ω-Ti (lower in r²SCAN than its usual form), black P (measured enthalpies usually start from red P or else from white P, which lies higher) and trigonal Se.", "No lower state came from starting with parallel or opposed spins. The first, coarse run had moments, which died in the relaxation."]}, "run_times": {"relaxation_and_ground_state": ["The learned potential PET-MAD, first guess at the structure, which DFT may not use (4 atoms): 14 s on 4 vCPUs (AMD EPYC).", "r²SCAN single point, 9 runs: from 5 s (4 atoms, 500 k-points, light settings) to 47 s (8 atoms, 256 k-points, spin-polarised, light settings) on 4 vCPUs, summing to 2.4 min.", "r²SCAN relaxation, 2 runs (4 atoms, 578 k-points, spin-polarised, 6 steps): 24 to 37 s each on 4 vCPUs (Intel Xeon).", "r²SCAN relaxation (4 atoms, 4,000 k-points, 5 steps): 14 s on 16 vCPUs (AMD EPYC).", "r²SCAN single point with band energies (4 atoms, 864 k-points, bands at 396 k-points): 16 s on 4 vCPUs (AMD EPYC).", "Together these used 19 vCPU-minutes."]}}